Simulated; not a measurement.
{"formula": "La7ZnP2", "space_group": "Pmc2_1", "property": "magnetic ground state among collinear orders", "method": {"name": "r²SCAN+rVV10", "program": "dft", "known_error": "On metals with no moment on V to Ni or in an f shell in our tests, it told rightly whether a magnet has a net moment or is an antiferromagnet in 4 of 7, gave moments to 7 of 18 that have no magnetic order, and made weak magnets' moments several times too large. Its competing phases and elements may have used any of our builds. Put on one zero, their energies agreed within 0.13 meV per atom in nine of ten, but about one magnetic run in fifty ended in another state."}, "notes": ["The moments are spins alone, and a site's is that within a sphere whose radius is about 0.4 of its atom's shortest bond.", "A label such as La3 counts that element's sites, in the structure's order."], "structure": {"cell": {"a": 4.02, "b": 11.511, "c": 12.99}, "sites": [["La", "2a", 0, 0.0357, 0], ["La", "2a", 0, 0.1837, 0.2425], ["La", "2a", 0, 0.2493, 0.5577], ["La", "2a", 0, 0.3184, 0.8723], ["La", "2a", 0, 0.463, 0.1157], ["La", "2b", 0.5, 0.0848, 0.7568], ["La", "2b", 0.5, 0.4133, 0.3609], ["Zn", "2b", 0.5, 0.2491, 0.0566], ["P", "2b", 0.5, 0.1373, 0.4064], ["P", "2b", 0.5, 0.3622, 0.7085]], "relaxed_in": "r²SCAN+rVV10", "starting_structure": "a calculated one from the Alexandria database"}, "values": {"magnetic_order": "antiferromagnetic", "kind_of_order_is_decided_in_this_method": false, "net_moment_μB_per_formula_unit": 0.0, "site_moments_μB": {"La3": [0.2, -0.2], "La2": [0.1, -0.1], "La1": [0.07, -0.07], "La5": [0.11, -0.11]}}, "ground_state": {"method": "r²SCAN+rVV10", "program": "dft", "energy_above_hull_meV_per_atom": 30}, "notes_on_the_results": {"notes": ["The crystal's structure is within 0.1 Å of space group Pbam.", "The crystal's relaxation began in space group P4/mbm with 20 atoms in the primitive cell, and didn't keep that symmetry.", "The magnetic order is undecided, since the lowest states are too close to rank with confidence. One of them has a net moment of 0.8 μB per formula unit, and the values are for another. Spins are parallel out to 5.26 Å, and opposed in all of the La3–La5 pairs at 6.25 Å and in all of the La5–La5 pairs at 6.55 Å. The spins form (012) layers 2.4 to 3.3 Å apart, two up and two down. In the usual tetragonal axes of the undistorted crystal, they are (210) layers. Only some starts reach its moments, and DFT often gives such a metal moments that the real one lacks, so this one's may not be real.", "This is the lowest state found from 16 collinear starts. With the two compared states relaxed and with the full k-points, this state lies 0.5 meV per magnetic atom below parallel spins. The atoms that count as magnetic here are 2/7 of the La."]}}